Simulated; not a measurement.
{"formula": "Na2CeI6", "space_group": "R-3", "property": "band gap", "method": {"name": "HSE06, without phonons or spin–orbit coupling, but for the values that name the coupling", "program": "dft", "known_error": "In our three tests on gaps that end in an empty f level, HSE06 without spin–orbit coupling lay 0 to 1.1 eV above the measured optical gap."}, "notes": ["The change that spin–orbit coupling makes to the gap is from HSE06 made self-consistent with it.", "Coordinates of k are in the reciprocal axes of the conventional cell.", "The remaining notes are on the crystal's structure and ground state.", "r²SCAN leaves the 4f electron of trivalent Ce at the Fermi level, which can make an insulator a metal. A partly filled 4f shell has several states in r²SCAN, and a calculation can end in one that is up to 0.1 eV per atom above the lowest."], "caution": "The crystal's structure or ground state is in some doubt; see the notes after the results.", "values": {"band_gap_eV": 1.92, "gap_type": "indirect", "valence_top_at": "Γ", "conduction_bottom_at": "zone-boundary point k = (0, 0, 1.5)", "least_direct_gap_eV": 2.05, "least_direct_gap_at": "zone-boundary point k = (0, 0.5, 1)", "band_gap_with_spin_orbit_eV": 1.63, "least_direct_gap_with_spin_orbit_eV": 1.8}, "structure": {"cell": {"a": 7.708, "c": 20.717}, "sites": [["Na", "6c", 0, 0, 0.3309], ["Ce", "3a", 0, 0, 0], ["I", "18f", -0.0054, 0.3155, 0.9141]], "relaxed_in": "r²SCAN+rVV10", "starting_structure": "a calculated one, made by putting other elements into a structure from the Materials Project or the Crystallography Open Database and relaxing it with the learned potential PET-OMat"}, "ground_state": {"method": "r²SCAN+rVV10", "program": "dft", "energy_above_hull_meV_per_atom": 26, "band_gap_eV": 1.03, "band_gap_with_spin_orbit_eV": 0.84, "magnetic_order": "none"}, "notes_on_the_results": {"notes": ["The remaining notes are on the crystal's structure and ground state.", "Its Ce comes out tetravalent, with no moment, which is doubtful in a compound without N, O, F or Cl: in our tests Ce was trivalent in all 30 such compounds that had a gap and a measured structure, though most of their formulas ask for that. So the real crystal, if it exists, may have moments on Ce, and then a narrower gap or none, whatever the method's usual error."]}, "run_times": {"this_property": ["HSE06 single point with band energies, 2 runs (9 atoms): 43 s (16 k-points, bands at 1 k-point) and 2.4 min (50 k-points, bands at 5 k-points) on 16 vCPUs (AMD EPYC).", "HSE06+SOC single point with band energies (9 atoms, 16 k-points, bands at 1 k-point): 2.4 min on 32 vCPUs (Intel Xeon).", "Together these used 2.1 vCPU-hours."]}}